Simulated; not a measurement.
{"formula": "Ba3Sc2AmO9", "space_group": "P-3m1", "property": "relaxed structure and formation energy", "method": {"name": "r²SCAN", "program": "dft", "known_error": "On compounds of Pa to Cm in our tests, with or without rVV10, it missed over 50 measured formation enthalpies by 0.07 to 0.08 eV per atom and 147 volumes by 2.2% on average."}, "notes": ["DFT took every step of the relaxation. No distortion of lower symmetry was looked for, except any that an order of spins or orbitals brings, so the crystal may be unstable against one.", "The values with spin–orbit coupling rest on a further run, with no atom moved and the spins started along c. All the others leave it out. With Pa to Cm we haven't tested the coupling's effect on the formation energy against measurement, and it can differ much between functionals and between programs.", "The hull is built from a list of measured and predicted phases of these elements, in the same method. Most of those were relaxed by a learned potential and then loosely by DFT, which in a few left the potential's cell as it was.", "In our tests the cohesive energies of 22 transition metals missed by 0.4 eV per atom on average, and a compound carries its elements' errors in proportion.", "In our tests the cohesive energies of Th to Cm missed by up to 1 eV per atom.", "The density takes Am's mass number as 243.", "A label such as Ba1 counts that element's sites, in the structure's order.", "Our list of phases has no other structure of this formula, so none was compared.", "Nearly all the compounds of Am from which the hull is built are copies of like elements' compounds, so a missing competing phase is likelier than usual.", "A partly filled 5f shell has several states in r²SCAN, and a calculation can end in one that is up to 0.1 eV per atom above the lowest, with another gap and another ranking of the magnetic orders. In our tests against measurement, r²SCAN bound trivalent americium too weakly, by about 0.8 eV for each Am atom, and tetravalent by 0.4. So it can make americium divalent where it really isn't.", "The moments on americium are the spins alone, without the orbital moment, which opposes the spin and is usually as large or larger. The real moments on americium, and their order, may be quite different, or they may vanish.", "Americium has no stable isotope, so this crystal is radioactive.", "Its gap is called direct or indirect in the zone of the magnetic cell, which is twice as large as the crystal's primitive cell and folds its bands. r²SCAN puts the filled 5f levels of americium too high and the empty ones too low, so the real gap may be much wider than r²SCAN's, as it was by 1.5 to 2 eV in our tests of three dioxides.", "Its two gaps alone don't show whether spin–orbit coupling has inverted the bands.", "r²SCAN can choose the wrong magnetic order, or give one to a crystal that really has none."], "caution": "Some of these results are doubtful; see the notes after them.", "structure": {"cell": {"a": 5.919, "c": 7.295}, "sites": [["Ba", "1a", 0, 0, 0], ["Ba", "2d", "1/3", "2/3", 0.3199], ["Sc", "2d", "1/3", "2/3", 0.8489], ["Am", "1b", 0, 0, 0.5], ["O", "3e", 0.5, 0, 0], ["O", "6i", 0.1642, 0.8358, 0.6629]], "relaxed_in": "r²SCAN", "before_relaxation": {"source": "a guess, made by putting other elements into another crystal's structure, with its cell estimated from like compounds, by learned potentials and a fit to DFT's volumes", "left_out_as_compressed": true, "compared_with": "the relaxed cell, which is over 3% larger"}}, "values": {"formation_energy_eV_per_atom": -3.194, "energy_above_hull_meV_per_atom": 0, "cohesive_energy_eV_per_atom": 6.0, "band_gap_eV": 0.36, "gap_is_direct": false, "least_direct_gap_eV": 0.45, "density_g_per_cm3": 6.67, "volume_Å3_per_atom": 14.76, "magnetic_order": "antiferromagnetic", "kind_of_order_is_decided_in_this_method": false, "net_moment_μB_per_formula_unit": 0.0, "formation_energy_with_spin_orbit_eV_per_atom": -3.252, "band_gap_with_spin_orbit_eV": 0.51, "dimensions_of_bonding": 3, "is_polar": false, "nearest_neighbours_Å": {"Sc–O": 2.03, "Am–O": 2.06, "Ba–O": 2.89}, "neighbours": {"Ba1": "12 O (6 at 2.96 and 6 at 2.98 Å) [BaO₁₂ cuboctahedron]", "Ba2": "12 O (3 at 2.89, 6 at 2.96 and 3 at 3.04 Å) [BaO₁₂ cuboctahedron]", "Sc": "6 O (3 at 2.03 and 3 at 2.20 Å) [ScO₆ octahedron, angles 86 to 93°]", "Am": "6 O at 2.06 Å [AmO₆ octahedron]", "O1": "2 Sc at 2.03 Å (180° apart) and 4 Ba (2 at 2.89 and 2 at 2.96 Å)", "O2": "1 Am at 2.06 Å, 1 Sc at 2.20 Å and 4 Ba (2 at 2.96, 1 at 2.98 and 1 at 3.04 Å)"}, "shortest_distances_of_other_pairs_Å": {"Ba–Sc": 3.44, "Ba–Am": 3.65}, "lowest_mixture_of_other_formulas": [{"formula": "Ba2ScAmO6", "space_group": "Fm-3m", "share_of_atoms": 0.667, "formation_energy_eV_per_atom": -3.208, "structure_is_by_analogy": true}, {"formula": "BaSc2O4", "space_group": "C2/c", "share_of_atoms": 0.233, "formation_energy_eV_per_atom": -3.602, "structure_is_from": "the Materials Project"}, {"formula": "BaO2", "space_group": "I4/mmm", "share_of_atoms": 0.1, "formation_energy_eV_per_atom": -2.087, "structure_is_from": "the Materials Project"}], "energy_above_that_mixture_meV_per_atom": -6}, "notes_on_the_results": {"notes": ["Through its 12 O, Ba1 shares faces with 6 Ba, 6 Sc and 2 Am, and corners with 12 Ba. Through its 12 O, Ba2 shares faces with 6 Ba, 5 Sc and 3 Am, and corners with 12 Ba. Through its 6 O, Sc shares faces with 8 Ba, and corners with 3 Sc (Sc–O–Sc 180°) and 3 Am. Through its 6 O, Am shares faces with 8 Ba, and corners with 6 Sc.", "The formation energy is relative to bcc Ba, hcp Sc (ferromagnetic in r²SCAN, unlike the real metal; the moments lower that metal by about 40 meV per Sc atom), distorted double hcp Am (antiferromagnetic in r²SCAN, unlike the real metal) and O₂ molecules.", "The relaxed crystal is itself among the listed phases, one built by analogy with a form of Ba₃Sc₂UO₉.", "The magnetic order is undecided, since the states that were compared may fill their orbitals differently.", "In its magnetic order, a distortion shifts atoms by up to 0.05 Å, which is averaged out in the structure that is given. Before that averaging, Am has 6 O (2 at 2.04 and 4 at 2.07 Å)."]}, "run_times": {"relaxation_and_ground_state": ["r²SCAN single point, 3 runs (spin-polarised): from 18 s (15 atoms, 4×4×4 k-mesh) to 72 s (30 atoms, 36 k-points, light settings) on 4 vCPUs, summing to 2.2 min.", "r²SCAN single point, 14 runs (spin-polarised): from 21 s (30 atoms, 36 k-points, light settings) to 9.1 min (30 atoms, 108 k-points) on 16 vCPUs, summing to 25 min.", "r²SCAN relaxation, 3 runs (spin-polarised): from 2.0 min to 17 min (both of those: 30 atoms, 45 k-points, 10 steps) on 16 vCPUs, summing to 22 min.", "r²SCAN single point with band energies, 3 runs (30 atoms, spin-polarised): from 48 s (36 k-points, bands at 12 k-points) to 3.6 min (108 k-points, bands at 103 k-points) on 16 vCPUs (Intel Xeon), summing to 6.6 min.", "r²SCAN+SOC single point with band energies, 2 runs (30 atoms, 36 k-points): 8.2 min (bands at 12 k-points) and 43 min (with a search for the band edges over many further k-points) on 16 vCPUs (Intel Xeon).", "Together these used 28 vCPU-hours."]}}